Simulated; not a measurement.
{"formula": "Ba2Ga2O5", "space_group": "Imma", "property": "refractive index and optical absorption", "method": {"name": "r²SCAN by independent particles, moved to HSE06's gap, without excitons, local fields, phonons or spin–orbit coupling", "program": "dft", "known_error": "In our tests on 54 crystals with direct gaps over 1.2 eV, it missed the refractive index measured below the gap by 3% on average, while Abbe numbers were about a quarter too high, and absorption near the edge was often only half the measured."}, "notes": ["The onsets share the error of HSE06's gap. In our tests on 31 oxides and halides of Zn, Cd, Ga, In, Ge, Sn or Sb, HSE06's gap was nearly always narrower than the measured one, by 0.55 eV on average.", "The remaining notes are on the crystal's structure and ground state.", "The gap in r²SCAN is typically 20 to 30% too narrow, by our tests."], "caution": "The crystal's structure or ground state is in some doubt; see the notes after the results.", "values": {"refractive_index_at_long_wavelengths": 1.98, "electronic_permittivity": 3.94, "refractive_index_at_589_nm": 2.04, "refractive_index_at_589_nm_by_polarisation": {"along a": 2.02, "along b": 2.07, "along c": 2.03}, "birefringence_at_long_wavelengths": 0.051, "birefringence_at_589_nm": 0.053, "abbe_number": 20, "onset_of_direct_absorption_at_1_per_μm_eV": 3.04, "onset_above_band_gap_eV": 0.26, "onset_of_direct_absorption_at_10_per_μm_eV": 4.39, "direct_absorption_at_589_nm_per_μm": 0, "efficiency_of_an_ideal_solar_cell_0.5_μm_thick_by_direct_absorption_percent": 3.9}, "structure": {"cell": {"a": 5.769, "b": 15.347, "c": 5.87}, "sites": [["Ba", "8h", 0, 0.1176, 0.5007], ["Ga", "4a", 0, 0, 0], ["Ga", "4e", 0, 0.25, 0.0579], ["O", "4c", 0.25, 0.25, 0.25], ["O", "8g", 0.25, 0.0073, 0.25], ["O", "8h", 0, 0.1392, 0.9424]], "relaxed_in": "r²SCAN", "starting_structure": "a guess, made by putting other elements into another crystal's structure, and relaxing or resizing it with learned potentials"}, "ground_state": {"method": "r²SCAN", "program": "dft", "energy_above_hull_meV_per_atom": 100, "magnetic_order": "none"}, "notes_on_the_results": {"notes": ["Every transition is moved up by 1.00 eV, which makes the least direct gap 2.78 eV, as in HSE06. That is also its band gap.", "The transition across r²SCAN's least direct gap, at Γ, is forbidden or nearly so: its Kane energy 2|p|²/m is under 0.01 eV. The first transition at that point whose mean Kane energy is 1 eV or more lies 0.20 eV higher.", "Some polarisation reaches 1 per μm at 2.99 eV, and at 3.20 eV all of them do, a spread of 0.22 eV. By axis, it is first reached at 2.99 eV along a, 3.20 eV along b and 3.07 eV along c.", "Up to 10 eV, the mean ε₂, smoothed, has a peak of 3.6 at 7.8 eV.", "Sunlight (AM1.5G) offers 3.3 mA/cm² above the band gap of 2.78 eV, of which a film 500 nm thick on a mirror, with no reflection at its front, absorbs 1.7. With only the radiative loss of a perfect absorber with that gap, a film's efficiency would be 3.9%.", "The remaining notes are on the crystal's structure and ground state.", "Learned potentials relaxed some other structures of this formula and put them higher, and DFT didn't calculate them, so one may still be lower."]}, "run_times": {"this_property": ["HSE06 single point with band energies (18 atoms, 32 k-points, bands at 4 k-points): 25 s on 16 vCPUs (AMD EPYC).", "r²SCAN single point with independent-particle optics, 2 runs (18 atoms, 64 k-points): 20 s (1 k-point for the optics, 47 empty bands) and 11 min (76 empty bands) on 4 vCPUs (AMD EPYC).", "Together these used 50 vCPU-minutes."]}}